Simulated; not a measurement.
{"formula": "Cs2CdTe2", "space_group": "Ibam", "property": "refractive index and optical absorption", "method": {"name": "r²SCAN+rVV10 by independent particles, moved to HSE06's gap, without excitons, local fields, phonons or spin–orbit coupling", "program": "dft", "known_error": "In our tests on 54 crystals with direct gaps over 1.2 eV, it missed the refractive index measured below the gap by 3% on average, while Abbe numbers were about a quarter too high, and absorption near the edge was often only half the measured."}, "notes": ["If p, d or f levels of Te form a band edge, spin–orbit coupling mixes them, which can shrink the spread between polarisations.", "The onsets share the error of HSE06's gap. In our tests on 150 semiconductors to which it gave 1 to 4 eV, HSE06 missed the measured gap by 0.3 eV on average, and was up to about 1 eV too narrow in ionic ones.", "The remaining notes are on the crystal's structure and ground state.", "The gap in r²SCAN+rVV10 is typically 20 to 30% too narrow, by our tests.", "With spin–orbit coupling a gap in r²SCAN+rVV10 is usually too narrow, so it needn't be nearer the real one than the gap without."], "caution": "Some of these results are doubtful; see the notes after them.", "values": {"refractive_index_at_long_wavelengths": 2.19, "electronic_permittivity": 4.78, "refractive_index_at_589_nm": 2.35, "refractive_index_at_589_nm_by_polarisation": {"along a": 2.3, "along b": 2.32, "along c": 2.43}, "birefringence_at_long_wavelengths": 0.103, "birefringence_at_589_nm": 0.131, "abbe_number": 8.4, "onset_of_direct_absorption_at_1_per_μm_eV": 2.91, "onset_above_band_gap_eV": 0.07, "onset_of_direct_absorption_at_10_per_μm_eV": 3.35, "direct_absorption_at_589_nm_per_μm": 0, "efficiency_of_an_ideal_solar_cell_0.5_μm_thick_by_direct_absorption_percent": 5.5}, "structure": {"cell": {"a": 7.908, "b": 15.341, "c": 7.398}, "sites": [["Cs", "8j", 0.1774, 0.3564, 0], ["Cd", "4a", 0, 0, 0.25], ["Te", "8j", 0.1907, 0.1042, 0]], "relaxed_in": "r²SCAN+rVV10", "starting_structure": "a calculated one, made by putting other elements into a structure from the Materials Project or the Crystallography Open Database and relaxing it with the learned potential PET-OMat"}, "ground_state": {"method": "r²SCAN+rVV10", "program": "dft", "energy_above_hull_meV_per_atom": 0, "magnetic_order": "none"}, "notes_on_the_results": {"notes": ["Every transition is moved up by 0.38 eV, which makes the least direct gap 2.87 eV, as in HSE06. The band gap in HSE06 is 2.84 eV, and without phonons nothing is absorbed between the two.", "The transition across r²SCAN+rVV10's least direct gap, at Γ, is allowed: its Kane energy 2|p|²/m is 4.45 eV, as a mean over polarisations (6.8 along a, 6.6 along b and 0.00 along c). That is summed over the 2 transitions within about 0.03 eV of the lowest. Another strong transition lies only 0.10 eV higher, and isn't counted.", "Some polarisation reaches 1 per μm at 2.88 eV, and at 2.98 eV all of them do, a spread of 0.09 eV. By axis, it is first reached at 2.88 eV along a, 2.90 eV along b and 2.98 eV along c.", "Up to 10 eV, the mean ε₂, smoothed by 0.1 eV, has a peak of 10 at 4.4 eV.", "Sunlight (AM1.5G) offers 2.8 mA/cm² above the band gap of 2.84 eV, of which a film 500 nm thick on a mirror, with no reflection at its front, absorbs 2.4. With only the radiative loss of a perfect absorber with that gap, a film's efficiency would be 5.5%.", "Spin–orbit coupling, which is left out, narrows the least direct gap by 0.27 eV, and may move the onsets by as much. The Abbe number would be lower, with the edge so near to blue light."]}, "run_times": {"this_property": ["HSE06 single point with band energies (10 atoms, 3×3×3 k-mesh, bands at 8 k-points): 40 s on 16 vCPUs (AMD EPYC).", "r²SCAN+rVV10 single point with independent-particle optics (10 atoms, 48 k-points, 24-point k-mesh for the optics, 144 bands, k·p interpolation between the k-points): 1.7 min on 4 vCPUs (Intel Xeon).", "r²SCAN+rVV10 single point with independent-particle optics (10 atoms, 48 k-points, 1 k-point for the optics, 24 empty bands): 55 s on 4 vCPUs (Intel Xeon).", "Together these used 21 vCPU-minutes."]}}